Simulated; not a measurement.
{"material": "amorphous Si₄₈N₄₇H₅ at 2.860 g/cm³", "nominal_atomic_percent": {"H": 5.0, "N": 47.0, "Si": 48.0}, "how_its_cells_were_made": "Learned potentials (NEPs) cooled 6 melts of about 104 atoms (starting temperature 4000 K) at 8.8 to 35 K/ps, at the stated density. Of several coolings of each, the amorphous one of lowest energy was annealed by the learned potential PET-MAD. The amorphous ones were 4 from NEP89 and 2 from the NEP fitted to PBEsol. VASP, in r²SCAN+rVV10 without spin, then relaxed each glass's atoms at 0 K. Springs hindered gas molecules from forming while it was hot. The density is an input. So fast a quench leaves far more dangling bonds than a real film has, and the composition may really crystallise or unmix.", "cell": "Number 6 of 6. One cell's values scatter about the glass's.", "atoms_in_the_cell": {"H": 5, "N": 49, "Si": 50}, "structure": {"method": "A learned potential's quench, last relaxed in r²SCAN+rVV10 by our DFT code.", "cubic_cell_side_angstrom": 10.676, "positions_angstrom": {"H": [[9.49, 5.36, 8.84], [3.79, 4.12, 5.4], [2.12, 7.04, 9.93], [9.98, 1.59, 4.58], [0.21, 6.67, 7.85]], "N": [[5.33, 2.78, 7.4], [1.36, 5.12, 0.77], [7.22, 9.45, 6.01], [6.42, 5.7, 1.56], [9.71, 9.03, 4.67], [1.99, 7.97, 4.19], [9.02, 6.75, 2.08], [2.61, 0.86, 4.38], [0.31, 10.6, 2.91], [7.03, 5.87, 8.36], [1.74, 9.74, 8.76], [8.91, 7.59, 10.08], [0.31, 10.62, 0.3], [0.1, 0.95, 8.46], [8.78, 1.61, 1.03], [6.74, 7.92, 3.25], [2.69, 9.68, 1.88], [9.09, 4.19, 1.61], [7.29, 4.38, 6.22], [5.08, 6.84, 10.16], [6.04, 9.38, 0.89], [0.63, 8.0, 1.2], [3.12, 4.02, 2.82], [6.22, 1.32, 10.47], [6.11, 0.31, 7.89], [7.67, 1.71, 5.88], [4.73, 0.96, 2.76], [4.42, 9.72, 9.69], [3.35, 0.64, 7.24], [5.33, 0.6, 5.36], [10.05, 2.96, 6.81], [0.43, 5.1, 3.45], [1.04, 10.11, 6.14], [4.32, 6.28, 4.04], [7.67, 10.58, 3.51], [10.41, 3.16, 9.98], [5.96, 7.01, 5.96], [3.35, 7.06, 1.65], [4.43, 9.02, 3.92], [8.08, 5.4, 3.83], [9.5, 9.18, 7.6], [5.82, 3.62, 3.86], [4.42, 8.79, 7.26], [8.75, 6.94, 6.31], [0.7, 2.67, 2.13], [8.86, 9.4, 1.66], [8.38, 10.45, 9.73], [6.8, 8.56, 8.72], [8.01, 2.33, 8.49]], "Si": [[2.95, 2.46, 10.2], [7.45, 4.0, 4.53], [4.73, 6.03, 1.0], [0.32, 10.07, 7.69], [2.05, 0.87, 6.02], [1.01, 9.65, 1.56], [7.02, 0.28, 5.15], [4.22, 3.66, 8.49], [7.61, 4.61, 0.67], [5.61, 8.49, 10.05], [9.53, 5.29, 2.85], [0.71, 8.65, 5.19], [7.07, 9.36, 2.3], [3.16, 8.34, 2.88], [5.58, 2.48, 2.54], [8.47, 8.89, 9.01], [10.53, 6.67, 6.42], [8.32, 5.94, 9.53], [5.45, 7.63, 4.38], [4.95, 1.17, 6.95], [1.87, 6.81, 0.69], [5.31, 5.82, 8.74], [4.03, 3.71, 1.28], [6.11, 9.34, 7.37], [2.85, 6.64, 5.09], [9.39, 10.06, 3.35], [2.16, 4.7, 7.85], [3.39, 0.65, 1.62], [1.28, 0.53, 9.66], [7.14, 2.3, 0.91], [1.28, 4.05, 9.95], [7.31, 6.06, 6.65], [1.04, 5.09, 5.15], [4.41, 7.07, 6.89], [4.22, 0.12, 4.17], [9.78, 2.39, 8.46], [9.26, 0.09, 0.46], [7.19, 0.92, 9.1], [3.4, 9.84, 8.25], [9.98, 2.85, 1.02], [9.12, 2.54, 5.36], [4.29, 4.52, 4.06], [7.43, 6.49, 2.69], [1.52, 1.25, 2.9], [1.46, 4.26, 2.33], [5.07, 0.08, 0.23], [1.12, 3.11, 6.45], [7.05, 2.9, 7.1], [9.59, 7.84, 0.98], [8.74, 8.65, 6.08]]}}, "density": {"method": "It's an input.", "g_per_cm3": 2.86}, "pressure": {"method": "The static pressure at that density, in r²SCAN+rVV10 by our DFT code.", "known_error": "It was within 1.5 GPa of VASP's in 19 films. It depends on the quench, and isn't a prediction of a deposited film's stress.", "gpa": -3.9}, "thermal_conductivity": {"method": "Calculated by the harmonic theory of Allen and Feldman, in r²SCAN+rVV10 without spin, by our plane-wave PAW DFT code. That relaxed the cell's atoms again at its volume, to 0.003 eV/Å, and found its force constants by perturbation theory, at 500 eV and the k-point (¼, ¼, ¼). They were interpolated to 4×4×4 wavevectors, with the long-ranged forces of the Born charges. A mode's diffusivity sums its couplings to the others by the heat flux, and we gave that sum's delta function a Gaussian's standard deviation of 1.6 meV, which is four spacings of the lower half of the modes. The modes have Bose–Einstein statistics, and the structure is frozen at every temperature. Anharmonicity, the long free paths of sound waves, any electrons' heat and a film's interfaces are left out.", "known_error": "It failed its check, and can read far too low. For 17 films of silicon nitride, silicon and carbon at room temperature, it gave a median 0.7 of the measured value, and 0.4 to 1.0 for eight in ten. It told them apart no better than one constant does. Hydrogenated silicon came out at a third of the measured value, and a bulk diamond-like carbon at under a tenth. Three carbon films read 0.8 to 1.5 at room temperature, and 0.4 to 0.9 at 100 K.", "cautions": ["Some of these results are doubtful; see the notes after them."], "at_300_k_w_per_m_k": 1.29, "along_x_y_and_z_at_300_k_w_per_m_k": [1.44, 1.26, 1.18], "by_temperature_w_per_m_k": {"100 K": 0.521, "150 K": 0.813, "200 K": 1.03, "250 K": 1.18, "300 K": 1.29, "400 K": 1.44, "500 K": 1.53, "600 K": 1.58}, "notes_on_the_results": {"cautions": ["In this cell, halving or doubling the Gaussian changes the value at 300 K by 12%.", "In this cell, halving or doubling the Gaussian changes the value at 100 K by 26%."]}}, "dielectric_response": {"method": "Perturbation theory in r²SCAN+rVV10 by our DFT code, on a shifted 2×2×2 mesh, with the ions' part from the harmonic modes at Γ. One soft mode can dominate that part in a cell.", "known_error": "These weren't checked against measurements, and defect levels in a quenched cell's gap can inflate them. In 16 cells the electronic constant was a median 7% above that of a method in VASP, and the static one 11%.", "electronic_dielectric_constant": 5.87, "static_dielectric_constant": 10.1, "mean_born_charges_e": {"H": -0.55, "N": -2.77, "Si": 2.77}}, "run_times": ["r²SCAN+rVV10 relaxation, perturbation theory with a field and Allen–Feldman sums in our DFT code (104 atoms): 699 s on 16 vCPUs (AMD EPYC)."]}